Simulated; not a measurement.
{"formula": "YBiO4", "space_group": "P2_1/c", "property": "Seebeck coefficient against doping and temperature", "of": {"carriers": "holes"}, "method": {"name": "Boltzmann equation at a constant relaxation time, on r²SCAN's bands with spin–orbit coupling", "program": "The DFT code and BoltzTraP2 26.3.1", "known_error": "In our only tests with gaps over 1 eV in r²SCAN, on three oxides and TiCoSb, whose gaps reach 2.2 eV, it fell short of all 14 measured coefficients, typically by a third."}, "notes": ["BoltzTraP2 interpolated the bands from 139 k-points that symmetry leaves distinct, and misses further points near the edges by about 2 meV.", "Each mass is that of one parabolic band with as many holes and the same conductivity or Seebeck coefficient.", "The values without an axis are for grains of all orientations side by side. In so low a symmetry the axes are the conductivity's principal ones, which are found anew at each doping and temperature.", "While one sign of carrier conducts, the coefficient depends on how the relaxation time changes with energy, and not on its length. The second set of values has scattering in proportion to the density of states, which in doped crystals missed measurements by more, nearly always falling short, and sometimes had the wrong sign.", "Doping only moves the Fermi level in the static crystal's bands, which is crude at 10²¹ per cm³. Phonon drag and polarons are left out, and whether the crystal can be so doped or so heated isn't calculated.", "The remaining notes are on the crystal's structure and ground state.", "The gap in r²SCAN is typically 20 to 30% too narrow, by our tests."], "caution": "Some of these results are doubtful; see the notes after them.", "values": {"net_doping_per_cm3": [1e+18, 1e+19, 1e+20, 1e+21], "seebeck_coefficient_microvolt_per_K": {"300 K": [728, 530, 332, 140], "600 K": [798, 600, 402, 207], "900 K": [796, 646, 448, 252]}, "seebeck_coefficient_with_scattering_by_density_of_states_microvolt_per_K": {"300 K": [696, 498, 302, 120], "600 K": [760, 562, 364, 166], "900 K": [-165, 581, 403, 205]}, "seebeck_coefficient_by_axis_microvolt_per_K": {"best conducting": {"300 K": [733, 535, 336, 136], "600 K": [789, 590, 392, 194], "900 K": [802, 634, 436, 239]}, "second": {"300 K": [725, 527, 332, 160], "600 K": [816, 618, 420, 227], "900 K": [797, 658, 461, 264]}, "third": {"300 K": [701, 503, 306, 128], "600 K": [820, 621, 424, 240], "900 K": [759, 681, 484, 291]}}, "conductivity_over_relaxation_time_1e18_per_ohm_m_s": {"300 K": [0.0054, 0.054, 0.54, 5.0], "600 K": [0.0041, 0.041, 0.4, 3.8], "900 K": [0.0031, 0.03, 0.3, 2.8]}, "conductivity_over_relaxation_time_by_axis_1e18_per_ohm_m_s": {"best conducting": {"300 K": [0.011, 0.11, 1.1, 10], "600 K": [0.0081, 0.081, 0.8, 7.3], "900 K": [0.0057, 0.056, 0.56, 5.2]}, "second": {"300 K": [0.0035, 0.035, 0.35, 3.2], "600 K": [0.0029, 0.029, 0.29, 2.8], "900 K": [0.0024, 0.023, 0.23, 2.2]}, "third": {"300 K": [0.0017, 0.017, 0.17, 1.3], "600 K": [0.0013, 0.013, 0.13, 1.2], "900 K": [0.0011, 0.011, 0.11, 1.0]}}, "undoped_seebeck_coefficient_microvolt_per_K": {"900 K": -698}, "undoped_seebeck_coefficient_with_scattering_by_density_of_states_microvolt_per_K": {"900 K": -747}, "undoped_seebeck_coefficient_by_axis_microvolt_per_K": {"best conducting": {"900 K": -642}, "second": {"900 K": -734}, "third": {"900 K": -735}}, "undoped_conductivity_over_relaxation_time_1e18_per_ohm_m_s": {"900 K": 0.002}, "undoped_conductivity_over_relaxation_time_by_axis_1e18_per_ohm_m_s": {"best conducting": {"900 K": 0.0024}, "second": {"900 K": 0.002}, "third": {"900 K": 0.0017}}, "undoped_carriers_of_each_sign_per_cm3": {"900 K": 4.1e+16}, "fermi_level_below_the_valence_band_top_eV": {"300 K": [-0.16, -0.1, -0.04, 0.04], "600 K": [-0.38, -0.26, -0.14, -0.01], "900 K": [-0.62, -0.44, -0.26, -0.07]}, "conductivity_mass_in_electron_masses": {"300 K": [5.2, 5.2, 5.2, 5.7], "600 K": [6.9, 6.9, 7.0, 7.5], "900 K": [9.4, 9.4, 9.4, 10]}, "seebeck_mass_in_electron_masses": {"300 K": [6.1, 6.1, 6.1, 5.6], "600 K": [5.3, 5.3, 5.3, 5.1], "900 K": [5.0, 5.1, 5.0, 5.0]}, "highest_power_factor_over_relaxation_time_1e10_W_per_m_K2_s": {"300 K": 10, "600 K": 16, "900 K": 18}, "doping_at_that_power_factor_per_cm3": {"300 K": 7e+20, "600 K": 1e+21, "900 K": 1e+21}, "seebeck_coefficient_at_that_power_factor_microvolt_per_K": {"300 K": 171, "600 K": 207, "900 K": 252}, "gap_of_these_bands_eV": 1.41}, "structure": {"cell": {"a": 7.716, "b": 5.446, "c": 7.712, "beta": 96.36}, "sites": [["Y", "4e", 0.1343, 0.2315, 0.3858], ["Bi", "4e", 0.3389, 0.7275, 0.1795], ["O", "4e", 0.1085, 0.5074, 0.1663], ["O", "4e", 0.1623, 0.0037, 0.112], ["O", "4e", 0.3296, 0.5941, 0.9249], ["O", "4e", 0.419, 0.0986, 0.8215]], "relaxed_in": "r²SCAN", "starting_structure": "a calculated one from the Alexandria database"}, "ground_state": {"method": "r²SCAN", "program": "dft", "energy_above_hull_meV_per_atom": 0, "magnetic_order": "none"}, "notes_on_the_results": {"notes": ["The undoped crystal's own electrons and holes change the coefficient by 10 μV/K or more up to 10¹⁸ per cm³ at 900 K, and the second set's often at heavier doping and lower temperature too. Those values hang on the gap, and on giving electrons and holes the same relaxation time. r²SCAN usually makes a gap too narrow. HSE06 gives these bands a gap of 2.29 eV.", "The holes are so heavy that they may hop rather than move in bands, which the calculation assumes.", "The bands have a gap of 1.41 eV, against a gap of 1.39 eV without spin–orbit coupling.", "Within 0.3 eV of their top, the valence bands have maxima at the zone-boundary point k = (0.5, 0, 0) (one valley), at a point near k = (0.27, 0.5, 0.23) (2 valleys, 0.14 eV lower), at a point near k = (0.33, 0, −0.38) (2 valleys, 0.15 eV lower), at the zone-boundary point k = (0.5, 0, −0.5) (one valley, 0.18 eV lower) and further off at other points. Here k is in the reciprocal axes of the conventional cell. Valleys with a barrier of under 15 meV between them count as one.", "The undoped values hang on the gap, and the coefficient above all on the assumption that electrons and holes have the same relaxation time. At 900 K they hold only for a perfect crystal, since a real one's defects can outnumber so few carriers. At 900 K the coefficient can be tens of μV/K off, since the sums count no state over 18 kT from the Fermi level. At 300 and 600 K the gap is too wide for the sums to give them.", "The highest power factor is sought among the dopings of 10¹⁷ to 10²¹ per cm³ that give the coefficient the carriers' own sign, and leave the Fermi level within 0.5 eV of the gap. At 600 and 900 K it is still rising at one of those limits."]}, "run_times": {"this_property": ["r²SCAN+SOC single point with band energies, 3 runs (24 atoms, 32 k-points): from 19 s (bands at 42 k-points) to 91 s (bands at 93 k-points) on 16 vCPUs, summing to 2.2 min.", "BoltzTraP2, band interpolation and Boltzmann transport (24 atoms, 22 bands, 139 irreducible k-points): 6 s on 4 vCPUs (Intel Xeon).", "BoltzTraP2, band interpolation and search for valleys (24 atoms, 22 bands, 139 irreducible k-points): 2 s on 4 vCPUs (Intel Xeon).", "Together these used 35 vCPU-minutes."]}}